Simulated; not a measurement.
{"formula": "Ag2ZnNiF6", "space_group": "P-1", "property": "band gap and magnetic moments under pressure", "method": {"name": "r²SCAN+U (U = 2.4 eV on Ni), from cells of slightly less and more volume with the shape and atoms relaxed, at 0 K", "program": "dft", "known_error": "In our tests of r²SCAN on nine mostly stiff crystals without moments, the gap's dE/d ln V was on average 1.0 eV from the measured one and its dE/dP 7 meV per GPa, though a soft crystal's error per GPa can be many times that, and those tests say nothing of a magnet's slopes."}, "notes": ["The remaining notes are on the crystal's structure and ground state.", "The crystal's structure is within 0.1 Å of space group C2/m.", "In our tests on five chlorides and bromides, the gap in r²SCAN with a U was up to 1.5 eV too narrow. We have tested no fluoride, whose gap may be several eV too narrow.", "r²SCAN+U can choose the wrong magnetic order, or give one to a crystal that really has none."], "caution": "Some of these results are doubtful; see the notes after them.", "structure": {"cell": {"a": 5.557, "b": 5.554, "c": 5.568, "alpha": 119.73, "beta": 119.22, "gamma": 90.76}, "sites": [["Ag", "2i", 0.2562, 0.7493, 0.5053], ["Zn", "1a", 0, 0, 0], ["Ni", "1e", 0.5, 0.5, 0], ["F", "2i", 0.163, 0.2585, 0.9193], ["F", "2i", 0.295, 0.2947, 0.5023], ["F", "2i", 0.3016, 0.7993, 0.0005]], "relaxed_in": "r²SCAN+U (U = 2.4 eV on Ni)", "starting_structure": "a calculated one from the Alexandria database"}, "values": {"gap_slope_with_pressure_meV_per_GPa": null, "gap_slope_with_log_volume_eV": null, "least_direct_gap_slope_with_log_volume_eV": -0.03, "log_moment_slope_with_log_volume": 0.0, "hydrostatic_bulk_modulus_GPa": 98.8}, "ground_state": {"method": "r²SCAN+U", "program": "dft", "energy_above_hull_meV_per_atom": 1, "band_gap_eV": 2.33, "magnetic_order": "antiferromagnetic"}, "notes_on_the_results": {"notes": ["With 2% less and more volume (steps of 0.02 in ln V), and the shape and atoms relaxed, in the same magnetic order, the pressure changes by +1.96 and −1.99 GPa, which is a bulk modulus of 98.8 GPa. Each 1% of volume changes a by 0.50%, b by 0.50% and c by 0.20%, and the angles too.", "The r²SCAN+U gap changes by +1 meV when squeezed and by −10 meV when stretched. Those make no single slope, as the top of the valence bands moves to another k-point when stretched. The squeezed side alone gives a dE/d ln V of −0.07 eV and the stretched side −0.52, and neither counts as a result.", "The least direct gap changes by +1 meV when squeezed and by 0 meV when stretched, so its dE/d ln V is −0.03 eV and its dE/dP is 0.3 meV per GPa.", "The integral of the spin density's size, which is 0.20 μB per atom, changes by −0.01% when squeezed and by 0.00% when stretched, so d ln m/d ln V is 0.00.", "A slope of under 1 eV in the volume is within the method's error, so even its sign is unsure."]}, "run_times": {"this_property": ["r²SCAN+U relaxation in a fixed cell, 11 runs (20 atoms, 150 k-points, spin-polarised): from 38 s (1 step) to 1.7 min (5 steps) on 16 vCPUs (AMD EPYC), summing to 13 min.", "r²SCAN+U single point with band energies, 3 runs (20 atoms, 150 k-points, spin-polarised): from 34 s (bands at 67 k-points) to 41 s (bands at 66 k-points) on 16 vCPUs (AMD EPYC), summing to 1.9 min.", "Together these used 4.0 vCPU-hours."]}}